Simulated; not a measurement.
{"property": "core-level binding energies and their shifts (XPS)", "surface": "bare α-Al₂O₃(0001)", "species": "Si(OEt)4 (tetraethoxysilane), adsorbed whole. 1 of its O is bonded to 1 Al of the surface.", "structure_from": "r²SCAN+rVV10 in our DFT code relaxed it, after a search with a learned potential. It's a structure in which the adsorbate stays whole, but not the lowest.", "series": ["Core levels after adsorption of the compounds SiX4 on bare α-Al₂O₃(0001), changing the ligands", "Core levels after adsorption of Si(OEt)4 on bare oxides, changing the oxide", "Core levels after adsorption of Si(OEt)4 on α-Al₂O₃(0001), changing how the surface is ended"], "slab": "The slab was cut from the bulk crystal, with 4 Al–O₃–Al layers, of which the lowest is held. Its back is bare and relaxed. Here its cell has 56 Al, 88 O, Si, 8 C and 20 H in all, on 1.37 nm², which makes 0.73 of the added species per nm².", "definition": "A binding energy is the energy that takes one electron out of that atom's core shell, with the other electrons relaxed and the nuclei held, as in the main line of an X-ray photoelectron spectrum (XPS). It counts from the clean face's vacuum level, with the substrate's own lines held where they are on the clean face, as spectra are aligned in practice. A measured spectrum counts from the sample's Fermi level, and so lies several eV lower, so it's the distances between the lines here, the substrate's included, that compare with one. A shift is this line less the other, so that a positive one is a higher binding energy. Its initial-state part is the change in the depth of the shell's Kohn–Sham level without a hole, and its final-state part is the rest, which is negative where the hole is better screened. Satellites, multiplets and vibrations are left out.", "method": "Plane-wave PAW DFT in VASP 6.6.1, in r²SCAN, HSE06 and PBEsol, all on that one structure, with a cutoff of 450 eV, real-space projectors, Gaussian smearing of 0.05 eV, the Γ point, and the Coulomb kernel cut off across the vacuum. The PAW files are Al_GW, O, Si_GW, C and H. Each energy is the difference of two self-consistent total energies, with and without the hole (ΔSCF). The hole is spherical and has no spin, and the rest of the core is frozen. The runs have no spin. The electron leaves the slab. Our own classical correction turns the thin slab, with a hole in every cell, into a thick solid with one hole. It treats the hole as a charge in a layered dielectric (after Komsa and Pasquarello, Phys. Rev. Lett. 110, 095505, 2013), whose permittivity is the slab's own answer to a field in r²SCAN. With a hole the bands' fillings are held, with few or no empty bands, so VASP's warnings of too few bands and of their order are expected. The energy is minimised until a step gains under 3 meV, or for at most 16 steps (twice, if those still gain over 30), in PBEsol from the ground state's orbitals, and then in each other functional from the last one's. That aims at the state which grows out of the ground state, though where the hole pulls an empty level down, electrons can drift into it. Charges are Bader's, from critic2, and count the hole's own. They're only a rough guide to a shift, since a hole makes its atom's basin swell, and the border between two atoms of one element moves easily. So a species' gain of Bader electrons overstates what the hole draws from the slab, most of all where its atom is bonded to the surface. A bond here is a distance within about 0.4 Å of the sum of two covalent radii.", "scale": "The calculation gives only differences, so each functional is made to match one measured line of each element, which no shift depends on: Si 2p3/2 at 107.1 eV in SiH4 gas (our estimate from the 107.3 eV that Ozaki et al., 2016 give for Si 2p, which we take for the doublet's centre); O 1s at 539.9 eV in H2O gas (as given by Ozaki et al., 2016); C 1s at 290.84 eV in CH4 gas (as given by Wang and Chong, 2025); Al 2p3/2 at 72.7 eV from the Fermi level in aluminium (as given by Preobrajenski et al., 2021), with HSE06 made to match r²SCAN on AlCl3 gas instead. ", "known_errors": "Our lab check was on OH, water and small molecules on oxides, half of them on TiO₂. r²SCAN missed 14 measured shifts between two lines of one element in one sample by 0.30 eV on average, or 11% of their mean size (HSE06 by 0.31 eV and PBEsol by 0.29 eV), and by 1.1 at most, and had the right sign in 14 of the 14 of 0.2 eV or more. It missed 4 distances between lines of unlike elements by 0.34 eV on average, or 0.16% (HSE06 by 0.26 eV and PBEsol by 0.53 eV), and by 0.5 at most. That met our own marks. It had no case like this one, with such a species on this sort of substrate, so these values' errors may be larger. The scale of Al is set in a metallic crystal, and carries over to other materials less well. On such scales r²SCAN's binding energies of gases were off from measurements by -0.1 to +0.1 eV for Sn, -1.2 to -0.3 eV for Ti, -1.1 to -0.3 eV for Cr, +0.3 to +0.4 eV for Fe and +0.2 to +0.9 eV for Co (at most 0.3%), and no other element was tested. A distance between such a line and another element's has that error too, and shifts between like compounds should be surer. On the molecules by which we chose the PAW files, r²SCAN's shifts differed on average from those of all-electron PySCF, whose whole core relaxes, by 0.18 eV for Si (7%; 6 molecules; 0.11 eV in the final-state part alone), 0.03 eV for O (2%; 8 molecules; 0.05 eV in the final-state part alone), 0.05 eV for C (1%; 10 molecules; 0.03 eV in the final-state part alone) and 0.15 eV for Al (6%; 6 molecules; 0.09 eV in the final-state part alone). In tests on a few insulators and semiconductors, a line moved by 0.03 eV on average and 0.16 at most with the holes twice as far apart, at the same coverage (21 holes, in PBEsol); by 0.03 eV on average and 0.10 at most with a thicker slab (9 holes, in PBEsol); by 0.01 eV on average and 0.08 at most with a finer k-mesh (15 holes, in PBEsol); by 0.03 eV on average and 0.13 at most with a cutoff of 600 eV and exact projectors (9 holes, in r²SCAN). Between our thin slabs of one compound, the distance of the substrate's own lines from each other varies by up to about 0.4 eV (0.7 in SrTiO₃). No shift of a surface species from a free molecule was checked against measurements, and such a one also has the error of the face's vacuum level. The lines are for this coverage, and include the field of the species in the other cells. In three PBEsol tests outside metals, a quarter of the coverage moved a line by 0.14 to 0.37 eV, or 14 to 27% of the species' change to the vacuum level. A line also depends on its structure: bonds 0.02 Å shorter moved one molecule's Hf 4f by 0.22 eV.", "substrate": {"about": "Its own lines are of a hole on one atom near the clean slab's middle, which is only 3 Å under its outermost atoms, moved by their initial-state shifts to the mean of that element's atoms there.", "binding_energy_eV": {"Al 2p3/2": {"r²SCAN": 78.69, "HSE06": 78.57, "PBEsol": 78.47}, "O 1s": {"r²SCAN": 535.34, "HSE06": 535.24, "PBEsol": 535.46}}, "electronic_permittivity_in_the_slab's_middle_in_r²SCAN": 3.2, "change_of_the_vacuum_level_from_the_clean_face's_in_r²SCAN_eV": -1.1}, "lines": [{"line": "Si 2p3/2", "atom": "Si1", "which_is": "Si in Si(OEt)4, bonded to 4 O", "atoms_like_it_with_itself": 1, "bond_lengths_ang": {"O": [1.61, 1.61, 1.62, 1.68]}, "height_over_the_clean_face's_outermost_heavy_atom_ang": 3.4, "binding_energy_eV": {"r²SCAN": 108.36, "HSE06": 108.4, "PBEsol": 108.16}, "shifts": [{"from": "free Si(OEt)4's Si bonded to 4 O", "eV": {"r²SCAN": 0.86, "HSE06": 0.85, "PBEsol": 0.8}, "initial-state_part_in_r²SCAN_eV": 1.6, "final-state_part_in_r²SCAN_eV": -0.74}], "in_r²SCAN": {"bader_charge_without_and_with_the_hole_e": [3.2, 3.41], "species'_gain_of_bader_electrons_with_the_hole": 0.09, "correction_for_the_hole's_images_already_included_eV": 2.73}}, {"line": "O 1s", "atom": "O2", "which_is": "O in Si(OEt)4, bonded to C and Si, and to Al of the surface", "atoms_like_it_with_itself": 1, "bond_lengths_ang": {"C": [1.5], "Si": [1.68], "surface Al": [1.91]}, "height_over_the_clean_face's_outermost_heavy_atom_ang": 2.2, "binding_energy_eV": {"r²SCAN": 538.95, "HSE06": 538.93, "PBEsol": 538.99}, "shifts": [{"from": "the substrate's own line", "eV": {"r²SCAN": 3.61, "HSE06": 3.7, "PBEsol": 3.53}, "initial-state_part_in_r²SCAN_eV": 3.18, "final-state_part_in_r²SCAN_eV": 0.43}, {"from": "free Si(OEt)4's O bonded to C and Si", "eV": {"r²SCAN": 1.39, "HSE06": 1.39, "PBEsol": 1.32}, "initial-state_part_in_r²SCAN_eV": 2.43, "final-state_part_in_r²SCAN_eV": -1.04}], "in_r²SCAN": {"bader_charge_without_and_with_the_hole_e": [-1.43, -0.83], "species'_gain_of_bader_electrons_with_the_hole": 0.11, "correction_for_the_hole's_images_already_included_eV": 2.6}}, {"line": "C 1s", "atom": "C3", "which_is": "C in Si(OEt)4, bonded to 2 H, O and C", "atoms_like_it_with_itself": 4, "bond_lengths_ang": {"H": [1.09, 1.1], "O": [1.44], "C": [1.51]}, "height_over_the_clean_face's_outermost_heavy_atom_ang": 2.8, "binding_energy_eV": {"r²SCAN": 292.12, "HSE06": 292.16, "PBEsol": 292.05}, "shifts": [{"from": "free Si(OEt)4's C bonded to 2 H, O and C", "eV": {"r²SCAN": 0.12, "HSE06": 0.12, "PBEsol": 0.06}, "initial-state_part_in_r²SCAN_eV": 1.03, "final-state_part_in_r²SCAN_eV": -0.91}], "in_r²SCAN": {"bader_charge_without_and_with_the_hole_e": [0.54, -0.58], "species'_gain_of_bader_electrons_with_the_hole": 0.09, "range_of_the_like_atoms'_initial-state_shifts_from_this_one_eV": [-0.12, 0.33], "correction_for_the_hole's_images_already_included_eV": 2.64}}, {"line": "O 1s", "atom": "O4", "which_is": "O in Si(OEt)4, bonded to C and Si", "atoms_like_it_with_itself": 3, "bond_lengths_ang": {"C": [1.44], "Si": [1.61]}, "height_over_the_clean_face's_outermost_heavy_atom_ang": 3.0, "binding_energy_eV": {"r²SCAN": 538.03, "HSE06": 538.0, "PBEsol": 538.08}, "shifts": [{"from": "the substrate's own line", "eV": {"r²SCAN": 2.69, "HSE06": 2.76, "PBEsol": 2.62}, "initial-state_part_in_r²SCAN_eV": 2.04, "final-state_part_in_r²SCAN_eV": 0.65}, {"from": "free Si(OEt)4's O bonded to C and Si", "eV": {"r²SCAN": 0.47, "HSE06": 0.46, "PBEsol": 0.42}, "initial-state_part_in_r²SCAN_eV": 1.3, "final-state_part_in_r²SCAN_eV": -0.83}], "in_r²SCAN": {"bader_charge_without_and_with_the_hole_e": [-1.39, -0.78], "species'_gain_of_bader_electrons_with_the_hole": 0.09, "range_of_the_like_atoms'_initial-state_shifts_from_this_one_eV": [-0.02, 0.07], "correction_for_the_hole's_images_already_included_eV": 2.67}}, {"line": "C 1s", "atom": "C5", "which_is": "C in Si(OEt)4, bonded to 3 H and C", "atoms_like_it_with_itself": 4, "bond_lengths_ang": {"H": [1.09, 1.09, 1.09], "C": [1.51]}, "height_over_the_clean_face's_outermost_heavy_atom_ang": 6.8, "binding_energy_eV": {"r²SCAN": 291.11, "HSE06": 291.12, "PBEsol": 291.08}, "shifts": [{"from": "free Si(OEt)4's C bonded to 3 H and C", "eV": {"r²SCAN": 0.68, "HSE06": 0.68, "PBEsol": 0.64}, "initial-state_part_in_r²SCAN_eV": 1.15, "final-state_part_in_r²SCAN_eV": -0.47}], "in_r²SCAN": {"bader_charge_without_and_with_the_hole_e": [0.05, -1.11], "species'_gain_of_bader_electrons_with_the_hole": 0.07, "range_of_the_like_atoms'_initial-state_shifts_from_this_one_eV": [-0.29, 0.4], "correction_for_the_hole's_images_already_included_eV": 3.09}}, {"line": "Al 2p3/2", "atom": "Al6", "which_is": "surface Al bonded to 3 O, and to O of the species", "atoms_like_it_with_itself": 1, "bond_lengths_ang": {"O": [1.72, 1.72, 1.72], "species O": [1.91]}, "height_over_the_clean_face's_outermost_heavy_atom_ang": 0.3, "binding_energy_eV": {"r²SCAN": 78.57, "HSE06": 78.51, "PBEsol": 78.46}, "shifts": [{"from": "the substrate's own line", "eV": {"r²SCAN": -0.12, "HSE06": -0.06, "PBEsol": -0.02}, "initial-state_part_in_r²SCAN_eV": -0.47, "final-state_part_in_r²SCAN_eV": 0.35}], "in_r²SCAN": {"bader_charge_without_and_with_the_hole_e": [2.48, 2.98], "correction_for_the_hole's_images_already_included_eV": 2.37}}], "agreement_of_the_functionals": {"shifts_whose_sign_they_agree_on": 6, "shifts_whose_sign_they_disagree_on": 0, "other_shifts_within_0.1_eV_of_zero_in_one_or_more": 2, "their_mean_span": "0.09 eV, or 7% of the shifts' mean size"}, "clean_face's_top_atoms'_binding_energies_in_r²SCAN_eV": ["Al bonded to 3 O, 0.0 Å deep: 79.04", "O bonded to 3 Al, 0.1 Å deep: 535.48", "Al bonded to 6 O, 1.0 Å deep: 78.19", "Al bonded to 6 O, 1.3 Å deep: 78.65"], "structure": {"about": "In Å, with z along the outward normal. The atoms with lines are numbered, and the rest of the species and the slab's nearest atoms follow.", "cell_ang": [[12.576, 0.0, 0.0], [-6.288, 10.891, 0.0], [0.0, 0.0, 25.0]], "atoms": ["Si1 0.00 0.00 0.00", "O2 -1.19 -0.02 -1.19", "C3 0.90 2.46 -0.62", "O4 1.13 1.06 -0.44", "C5 -0.66 -0.89 3.36", "Al6 -0.99 0.11 -3.08", "C -2.73 -1.80 -0.47", "C -2.60 -0.34 -0.78", "H -2.12 -2.09 0.39", "H -2.44 -2.41 -1.33", "H -3.77 -2.02 -0.24", "H -2.81 0.30 0.07", "H -3.21 -0.05 -1.64", "C 2.24 3.13 -0.77", "H 2.15 4.15 -1.18", "H 2.78 3.22 0.17", "H 2.90 2.48 -1.38", "H 0.37 2.86 0.26", "H 0.28 2.62 -1.51", "C -0.22 0.36 2.64", "O -0.80 0.43 1.34", "H -1.75 -0.92 3.43", "H -0.32 -1.78 2.82", "H -0.25 -0.92 4.37", "H -0.54 1.26 3.18", "H 0.88 0.40 2.57", "C 2.89 -1.71 -0.75", "C 1.47 -2.24 -0.63", "O 0.69 -1.43 0.26", "H 3.35 -1.55 0.22", "H 3.51 -2.46 -1.26", "H 2.90 -0.73 -1.25", "H 0.99 -2.28 -1.61", "H 1.48 -3.24 -0.20", "O 0.56 -0.46 -3.55", "O -1.25 1.74 -3.57", "O -2.26 -0.92 -3.61", "Al 2.60 3.24 -3.32", "Al 3.49 -1.42 -3.30", "O -3.90 1.08 -3.55", "O 2.20 -2.48 -3.59", "O 1.31 2.17 -3.58", "O -0.37 -2.88 -3.55", "O 2.32 4.89 -3.57", "O 3.21 0.22 -3.56", "O 4.17 2.64 -3.57", "O -3.00 -3.57 -3.57", "O -0.31 4.19 -3.55", "O 5.06 -2.02 -3.55", "O -4.86 -1.32 -3.56", "Al -1.88 -2.45 -4.43", "Al -2.76 2.17 -4.42", "Al 1.68 0.64 -4.43", "O 4.11 -4.44 -3.55", "O -0.78 -1.52 -5.73", "O 0.31 1.12 -5.73", "O -2.52 0.76 -5.73", "Al 0.79 -1.92 -4.72"]}, "run_times": ["the ground state of a slab in VASP, in PBEsol and then r²SCAN and then HSE06, with its answer to a field (173 atoms): 2,598 s on 16 vCPUs (Intel Xeon).", "a core hole of a slab in VASP, in PBEsol and then r²SCAN and then HSE06, 6 runs (173 atoms): 1,400 to 1,930 s each on 16 vCPUs (AMD EPYC, Intel Xeon)."]}